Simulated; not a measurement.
{"formula": "NaGe2VO6", "space_group": "C2/c", "property": "lattice thermal conductivity", "of": {"temperature_K": 300}, "method": {"name": "the phonons' Boltzmann equation with three-phonon, four-phonon and isotope scattering but none by spins, and wave-like tunnelling between branches, on forces from r²SCAN+U", "program": "The DFT code, phono3py 4.13 and FourPhonon 1.3, with our own scripts for the force constants", "known_error": "In our test of r²SCAN near 300 K on 44 crystals that are bonded in three dimensions, it lay typically 13% above single crystals' measured values and 50% above polycrystals', and one in ten was off by a factor of 2. None of those was a metal or a magnet, or held hydrogen."}, "notes": ["The conductivity is a mean over directions, for the perfect lattice as it is at 0 K, whether or not that survives to this temperature.", "The force constants were fitted to the forces in 70 randomly displaced supercells, with Born charges found by perturbation theory with PBEsol+U, on the crystal as relaxed in that, with a U of 2.4 eV on V.", "The forces are those of the antiferromagnetic state that was calculated, at 0 K. Heat that the spins carry is left out, and so is their scattering of phonons. That scattering would lower the lattice's part, above all where the spins are disordered. In our test at 300 K, MnF₂, MnO and MnTe, and NiO and Fe₂O₃ with a U, came out at 0.7 to 1.4 times their measured conductivities, but Cr₂O₃ at 3.4 times.", "The strongest bonds set the cubic forces' share, which says little of a loosely held atom.", "The carriers' medians are weighted by the heat that each mode carries, and that of the free path needn't be the product of the other two. These medians follow whichever modes still carry the heat, so more scattering can raise them.", "Branches are counted from the lowest at each wavevector.", "The phonons' mesh has 350 wavevectors, and a listed mode's share of the heat is that of all its equivalent wavevectors together. The modes nearest Γ also stand for the longer waves that the mesh misses, so their shares, and those of the lowest frequencies, depend on the mesh.", "Tunnelling between branches is in the conductivity, and is left out of the shares of the heat and of the medians.", "An element's sites are numbered in the order in which the structure lists them.", "The heat capacity and the diffusivity too are the vibrations' alone.", "Wavevectors q are in the reciprocal axes of the conventional cell.", "The remaining notes are on the crystal's structure and ground state.", "In our tests on oxides, the gap in r²SCAN with a U missed measured ones by 0.5 eV on average, and was about as often too wide as too narrow.", "r²SCAN+U can choose the wrong magnetic order, or give one to a crystal that really has none."], "values": {"conductivity_W_per_m_K": 4.6, "conductivity_by_axis_W_per_m_K": {"a": 4.0, "b": 4.1, "c": 5.7}, "principal_conductivities_W_per_m_K": [3.9, 4.1, 5.7], "isotopically_pure_conductivity_W_per_m_K": 4.6, "conductivity_in_100_nm_grains_W_per_m_K": 3.6, "conductivity_by_axis_within_one_100_nm_grain_W_per_m_K": {"a": 3.0, "b": 3.2, "c": 4.8}, "frequency_below_which_heat_is_carried_in_100_nm_grains_cm-1": {"50%": 90, "90%": 238}, "percent_of_heat_by_the_lowest_three_branches_in_100_nm_grains": 59, "lattice_thermal_diffusivity_mm2_per_s": 1.7, "isochoric_heat_capacity_MJ_per_m3_K": 2.64, "heat_carriers": {"median_free_path_nm": 16, "median_speed_km_per_s": 3.2, "median_lifetime_ps": 5.4, "percent_of_heat_capacity_that_carries_half_the_heat": 1.2}, "frequency_below_which_heat_is_carried_cm-1": {"50%": 72, "90%": 209}, "percent_of_heat_by_frequency_cm-1": {"0 to 50": 31, "50 to 100": 35, "100 to 150": 15, "150 to 200": 8, "200 to 250": 4, "250 to 300": 2, "over 300": 5}, "percent_of_heat_by_branch": {"1": 20, "2": 31, "3": 16, "4": 4, "5": 4, "6": 2, "7 to 60": 22}, "modes_that_carry_the_most_heat": [{"branch": 3, "at": "q = (1/5, 0, 0)", "equivalent_wavevectors": 2, "frequency_cm-1": 46, "speed_km_per_s": 6.4, "lifetime_ps": 21, "percent_of_heat": 3.3}, {"branch": 2, "at": "q = (1/5, 1/5, 0)", "equivalent_wavevectors": 4, "frequency_cm-1": 36, "speed_km_per_s": 3.3, "lifetime_ps": 31, "percent_of_heat": 2.5}, {"branch": 2, "at": "q = (1/5, 1/5, −1/7)", "equivalent_wavevectors": 4, "frequency_cm-1": 49, "speed_km_per_s": 3.8, "lifetime_ps": 20, "percent_of_heat": 2.2}, {"branch": 2, "at": "q = (0, 0, 1/7)", "equivalent_wavevectors": 2, "frequency_cm-1": 30, "speed_km_per_s": 3.3, "lifetime_ps": 38, "percent_of_heat": 2.1}, {"branch": 3, "at": "q = (1/5, 1/5, 0)", "equivalent_wavevectors": 4, "frequency_cm-1": 65, "speed_km_per_s": 5.6, "lifetime_ps": 8.8, "percent_of_heat": 2.1}, {"branch": 2, "at": "q = (1/5, 0, 0)", "equivalent_wavevectors": 2, "frequency_cm-1": 28, "speed_km_per_s": 3.9, "lifetime_ps": 35, "percent_of_heat": 2.0}, {"branch": 2, "at": "q = (0, 1/5, 0)", "equivalent_wavevectors": 2, "frequency_cm-1": 30, "speed_km_per_s": 3.9, "lifetime_ps": 29, "percent_of_heat": 2.0}, {"branch": 2, "at": "q = (1/5, 0, −1/7)", "equivalent_wavevectors": 2, "frequency_cm-1": 38, "speed_km_per_s": 4.1, "lifetime_ps": 24, "percent_of_heat": 2.0}], "heat_capacity_weighted_anharmonic_linewidth_percent_of_frequency": 2.2, "cubic_forces_at_classical_thermal_displacements_percent_of_harmonic": 16, "four_phonon_percent_of_heat_carrying_phonons_scattering": 11, "tunnelling_percent_of_conductivity": 12}, "structure": {"cell": {"a": 9.982, "b": 8.795, "c": 5.477, "beta": 105.53}, "sites": [["Na", "4e", 0, 0.1911, 0.25], ["Ge", "8f", 0.2119, 0.0965, 0.7672], ["V", "4e", 0, 0.5914, 0.25], ["O", "8f", 0.1069, 0.4147, 0.1357], ["O", "8f", 0.1352, 0.2704, 0.6731], ["O", "8f", 0.1403, 0.0231, 1.004]], "relaxed_in": "r²SCAN+U (U = 1 eV on V)", "starting_structure": "a measured one from the Crystallography Open Database"}, "ground_state": {"method": "r²SCAN+U", "program": "dft", "energy_above_hull_meV_per_atom": 0, "magnetic_order": "antiferromagnetic"}, "notes_on_the_results": {"notes": ["The direction of the lowest principal value lies 1° from the normal to b and c.", "The conductivity would be 14% higher without four-phonon scattering, and 1% lower in the relaxation-time approximation.", "Our own correction for the longest sound waves, which phono3py's mesh samples poorly, gives 12% of the conductivity.", "The grains' walls are taken to scatter every phonon. The conductivity in grains includes 0.54 W/(m K) of tunnelling, which was calculated again with the walls' scattering added to the modes' widths. The values by axis within one grain include tunnelling.", "Tunnelling isn't calculated again for the mean values without four-phonon scattering and with one isotope of each element, but is held at 0.54 W/(m K).", "By the fitted force constants, the lowest optical mode at Γ is 87 cm⁻¹, with 51% of its kinetic energy on O (46% on O3) and 48% on Ge; and the lowest mode of the waves that double the cell, at q = (1/2, 1/2, 0), is 65 cm⁻¹, with 54% of its kinetic energy on Ge and 34% on O (24% on O3). A mode can be low because its atoms are heavy, so these shares needn't show which atom is held most loosely.", "A separate calculation of its harmonic spectrum, by frozen waves, found no imaginary mode at its own wavevectors."]}, "run_times": {"this_property": ["Drawing of randomly displaced supercells: 2 s on 4 vCPUs (AMD EPYC).", "r²SCAN+U single point, 74 runs (spin-polarised): from 31 s (60 atoms, 9 k-points) to 6.0 min (100 atoms, 9 k-points) on 16 vCPUs (AMD EPYC), summing to 1.9 h.", "PBEsol+U single point, 4 runs (20 atoms, spin-polarised): from 14 s (30 k-points, light settings) to 28 s (48 k-points) on 4 vCPUs (AMD EPYC), summing to 85 s.", "PBEsol+U single point (20 atoms, 180 k-points, spin-polarised): 24 s on 16 vCPUs (AMD EPYC).", "PBEsol+U search for the lowest filling of the orbitals, 2 runs (20 atoms, 12 k-points, spin-polarised, light settings): 15 to 55 s each on 4 vCPUs (AMD EPYC).", "PBEsol+U relaxation (20 atoms, 48 k-points, spin-polarised, 7 steps): 23 s on 16 vCPUs (AMD EPYC).", "PBEsol+U single point with band energies, 2 runs (20 atoms, 180 k-points, spin-polarised): 22 s (bands at 5 k-points) and 32 s (bands at 87 k-points) on 16 vCPUs (AMD EPYC).", "PBEsol+U DFPT permittivity and Born charges with their ground state (20 atoms, 60 k-points, further k-points of its own for the field's response, spin-polarised): 69 s on 16 vCPUs (AMD EPYC).", "phono3py and FourPhonon, phonon Boltzmann transport with three-phonon scattering and randomly sampled four-phonon processes, after a fit of force constants to given forces (20 atoms, 350 three-phonon q-points): 4.9 min on 16 vCPUs (AMD EPYC).", "Together these used 32 vCPU-hours."]}}